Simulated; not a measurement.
{"property": "XPS core-level shifts at a defect", "host": "orthorhombic Si₂N₂O", "formula": "Si2N2O", "space_group": "Cmc2_1", "defect": "Al on a site of Si next to an interstitial H", "symbol": "Al_Si–H_i(0)", "charge": 0, "series": ["Core-level shifts of Al in orthorhombic Si₂N₂O", "Core-level shifts of the host's atoms around a guest on a site of Si next to an interstitial H in orthorhombic Si₂N₂O"], "method": "Every value is calculated by DFT, and not measured, in the plane-wave PAW program VASP 6.6.1. The cell has 160 sites, on a lattice from r²SCAN in our DFT code, with one mean-value k-point, a cutoff of 410 eV and the PAW files Al_GW, H, N, O and Si_GW. The start is the lowest state of this charge in an earlier search of many sites, shapes and spins, in r²SCAN and HSE06. Its relaxation is in the meta-GGA r²SCAN, as a closed shell. That state's bonds, charges and core levels are used to choose at most three atoms, within 5.5 Å of the defect. On that structure, r²SCAN, the screened hybrid HSE06 and the GGA PBEsol give each one's binding energy as the difference of two total energies (ΔSCF), without and with a whole core hole. Its electron leaves the cell, the valence electrons relax, and the atoms and the other core electrons are held. The hole has no spin, and there is no spin–orbit coupling. Such an energy holds a constant of the PAW file, so only its shift is given, from a reference in the same supercell. Our own code aligns each cell with the perfect one by its far atoms' core levels, and takes out the potential of a charged defect's images, as Kumagai and Oba's point charges (Phys. Rev. B 89, 195205) in the crystal's calculated static permittivity. Bader charges are from critic2, with the smooth valence density summed in the whole density's basins, so they can differ from all-electron ones. The warm-ups start from neutral atoms' density, which in a charged cell draws a harmless warning from VASP's mixer (BRMIX).", "definitions": "A positive shift is to a higher binding energy. It's that between two peaks of one sample, with one Fermi level, in the limit of few defects. A defect that moves the Fermi level also moves all the peaks together, which isn't counted. A charged defect's own potential is counted, with no screening by free carriers or by a nearby defect of the other sign. The initial-state part is from the Kohn–Sham core level in the ground state, and the screening part is the rest, which is negative where the electrons screen the hole better than at the reference. The final state is the one that an SCF with a closed shell reached, and there are no satellites, widths or intensities. Few atoms lie beside a dilute defect, so a shift doesn't show that its peak could be seen. A small v is a vacancy.", "lab_check": "This method missed its lab check, whose mark was a mean miss of 25%. On 36 shifts of a host's atom with one or two known bonds changed, r²SCAN's mean miss was 0.63 eV, or 56% of the measured shifts' mean size (59% in HSE06 and 52% in PBEsol). Of the 34 that were measured at 0.3 eV or more, it gave 33 the right sign and 1 almost no shift, but it gave the smaller shift of Si–H in silicon the wrong sign. All are lines of O, C, Si, Ge or As, so no metal's line was checked, and none was measured at a lone defect in a bulk crystal. They are of the same bond at a surface, at an interface or in a film, where its strain, screening and charge differ. Our shift was too large in 13 of the 14 where our defect was charged (mostly O–H), and too small in 15 of the 22 where it was neutral. On 6 shifts between two forms of a guest, mostly in heavily doped or implanted samples, r²SCAN's mean miss was 2.55 eV (89%), with every sign right. Most of that miss is from two shifts in SiO₂ between forms of opposite charge, which it made about 2.5 times too large.", "known_error": "In our tests in r²SCAN, a cell about twice as large moved 35 shifts at 16 charged defects by a mean 0.02 eV (1.5% of their mean size) and at most 0.08, and 12 shifts at 6 neutral ones by a mean 0.04 eV (6%) and at most 0.15, at a deep defect in silicon. A cutoff of 600 eV with harder PAW files for the light elements moved 20 shifts by a mean 0.01 eV (0.7%). Like atoms' core levels in the perfect cells differ by up to 0.04 eV, and mostly by under 0.01, so a shift of under 0.1 eV means little. Searching 61 defects again, with three times the random moves, found a lower state at 7 of their 183 stable charges (4%).", "notes": ["H has no core level.", "In our tests on a few gas molecules, the frozen core of this PAW file for Al put two Al 2p shifts a mean 0.15 eV (12%) off all-electron ΔSCF's in PySCF."], "lines": [{"line": "Al 2p", "atom": "Al1", "which": "the defect's own Al", "neighbours_in_r²SCAN": "1 O at 1.70 Å and 3 N at 1.80 to 1.96 Å", "Bader_charge_in_r²SCAN_e": 2.44, "against": "the line of Al_Si(-1) in the same crystal", "shift_eV": {"r²SCAN": 1.24, "HSE06": 1.26, "PBEsol": 1.19}, "agreement_between_methods": "The three methods agree on the sign. They span 0.07 eV, or 6% of their mean size.", "parts_in_r²SCAN_eV": {"initial_state": 1.22, "screening": 0.02}, "alignment_and_images_included_in_r²SCAN_eV": 0.56, "reference_sites_in_r²SCAN": [{"neighbours": "1 O at 1.72 Å and 3 N at 1.83 to 1.84 Å", "Bader_charge_e": 2.44}]}, {"line": "N 1s", "atom": "N3", "which": "an N that is bonded to H, and is on or near a site of its own, 1.0 Å from the nearest part of the defect", "neighbours_in_r²SCAN": "1 H at 1.03 Å, 2 Si at 1.78 to 1.79 Å and 1 Al at 1.96 Å", "Bader_charge_in_r²SCAN_e": -2.04, "against": "the line of N in the perfect crystal", "shift_eV": {"r²SCAN": 1.81, "HSE06": 1.82, "PBEsol": 1.69}, "agreement_between_methods": "The three methods agree on the sign. They span 0.13 eV, or 7% of their mean size.", "parts_in_r²SCAN_eV": {"initial_state": 1.54, "screening": 0.27}, "alignment_and_images_included_in_r²SCAN_eV": 0.01, "reference_sites_in_r²SCAN": [{"neighbours": "3 Si at 1.72 to 1.73 Å", "Bader_charge_e": -2.31}]}, {"line": "O 1s", "atom": "O4", "which": "the O whose bonds the defect changes most, or one of several such, which is on or near a site of its own, 1.7 Å from the nearest part of the defect", "neighbours_in_r²SCAN": "1 Si at 1.59 Å and 1 Al at 1.70 Å", "Bader_charge_in_r²SCAN_e": -1.63, "against": "the line of O in the perfect crystal", "shift_eV": {"r²SCAN": -0.94, "HSE06": -0.95, "PBEsol": -0.91}, "agreement_between_methods": "The three methods agree on the sign. They span 0.04 eV, or 4% of their mean size.", "parts_in_r²SCAN_eV": {"initial_state": -0.93, "screening": -0.01}, "alignment_and_images_included_in_r²SCAN_eV": 0.01, "reference_sites_in_r²SCAN": [{"neighbours": "2 Si at 1.63 Å", "Bader_charge_e": -1.64}]}], "structure_in_r²SCAN": {"shape": "One Al lies on a 4-fold site of Si, with 1 O at 1.70 Å and 3 N at 1.80 to 1.96 Å. One H lies between the sites, with 1 N at 1.03 Å. Those two atoms are 2.33 Å apart.", "largest_force_eV_per_Å": 0.03, "triplet_above_the_closed_shell_at_this_structure_and_k_point_eV": 5.99, "nearest_and_most_shifted_atoms": {"columns": "atom, x, y and z (Å from the defect's middle), Bader charge (e), and initial-state shift (eV; Al 2p, N 1s, O 1s and Si 2p) from its own site in the perfect crystal, or for one of the defect's own atoms from its reference", "rows": ["Al1 -0.334 1.089 -0.234 +2.44 +1.22", "H2 0.335 -1.089 0.235 +0.47 –", "N3 -0.578 -0.702 0.533 -2.04 +1.54", "O4 1.302 1.350 0.135 -1.63 -0.93", "N5 -1.441 2.243 0.596 -2.31 -0.71", "N6 -0.763 0.809 -1.967 -2.31 -0.85", "Si7 -0.369 -0.706 2.304 +3.12 +0.47", "Si8 -1.708 -1.862 -0.229 +3.12 +0.46", "O9 1.206 -1.019 2.500 -1.64 +0.29", "O10 1.182 -1.029 -2.344 -1.64 +0.02", "N11 -1.301 -1.955 -1.882 -2.31 +0.16", "N12 -1.343 -3.348 0.548 -2.31 +0.23", "N13 3.145 -0.559 0.560 -2.31 +0.01", "Si14 -1.687 2.049 -2.646 +3.13 -0.36", "Si15 -1.730 3.726 -0.188 +3.13 -0.27", "Si16 -0.388 -0.682 -2.654 +3.13 -0.19", "Si17 2.819 0.981 -0.179 +3.12 -0.41", "O18 -3.224 -1.409 0.091 -1.63 +0.49"]}, "references": {"Al_Si(-1)": "One Al lies on a 4-fold site of Si, with 1 O at 1.72 Å and 3 N at 1.83 to 1.84 Å."}, "primitive_cell_Å": ["0.0000 0.0000 4.8559", "4.4423 2.7505 0.0000", "-4.4423 2.7505 0.0000"], "supercell_matrix": [[-2, 2, 1], [-2, -2, -1], [0, -2, 1]], "nearest_image_Å": 13.5}, "run_times": ["r²SCAN relaxation in VASP, with core levels and a triplet's single point, 2 runs (160 to 161 atoms): 698 to 1,028 s each on 16 vCPUs (AMD EPYC, Intel Xeon).", "r²SCAN relaxation of the perfect cell in VASP, with core levels (160 atoms): 292 s on 16 vCPUs (AMD EPYC).", "r²SCAN single point in VASP, and its Bader charges in critic2, 3 runs (160 to 161 atoms): 278 to 393 s each on 16 vCPUs (AMD EPYC, Intel Xeon).", "r²SCAN single points without a core hole and with each, in VASP, from a semilocal warm-up, 4 runs (160 to 161 atoms): 330 to 894 s each on 16 vCPUs (AMD EPYC).", "HSE06 single point without a core hole, in VASP, from a semilocal warm-up, 3 runs (160 to 161 atoms): 665 to 1,002 s each on 16 vCPUs (AMD EPYC).", "HSE06 single point with a core hole, in VASP, from a semilocal warm-up, 6 runs (160 to 161 atoms): 564 to 1,072 s each on 16 vCPUs (AMD EPYC, Intel Xeon).", "PBEsol single points without a core hole and with each, in VASP, from a semilocal warm-up, 4 runs (160 to 161 atoms): 149 to 400 s each on 16 vCPUs (AMD EPYC).", "PBEsol single point without a core hole, in VASP, from a semilocal warm-up (160 atoms): 70 s on 16 vCPUs (AMD EPYC)."]}